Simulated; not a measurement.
{"formula": "FrH2", "space_group": "C2/m", "property": "electric field gradients and quadrupole couplings", "method": {"name": "r²SCAN+rVV10", "program": "dft", "known_error": "In our tests on 74 crystals, 83 quadrupole couplings of various elements lay typically 10% from the measured ones, and within 25% four times in five, though small ones can be far off."}, "notes": ["The gradients are for atoms at rest. Vzz is the tensor's principal value of largest size. A coupling is the size of eQVzz/h, for the isotope's tabulated quadrupole moment Q (Stone, IAEA, INDC(NDS)-0833, 2021). A site's number counts its element's sites in the structure's order.", "We haven't compared a gradient at Fr with measurement, so the known error doesn't cover it.", "Our tests had no ²H.", "The values leave out spin–orbit coupling.", "The remaining notes are on the crystal's structure and ground state.", "Nearly all the compounds of Fr from which the hull is built are copies of like elements' compounds, so a missing competing phase is likelier than usual.", "The gap in r²SCAN+rVV10 is typically 20 to 30% too narrow, by our tests."], "caution": "Some of these results are doubtful; see the notes after them.", "structure": {"cell": {"a": 8.507, "b": 5.765, "c": 6.403, "beta": 93.86}, "sites": [["Fr", "4i", 0.1695, 0, 0.2556], ["H", "4i", 0.1952, 0, 0.7573], ["H", "4i", 0.4632, 0, 0.9635]], "relaxed_in": "r²SCAN+rVV10", "starting_structure": "a guess, made by putting other elements into another crystal's structure, with its cell estimated from like compounds, by learned potentials and a fit to DFT's volumes"}, "values": {"sites": {"Fr": {"Vzz_1e21_V_per_m2": 8.6, "asymmetry": 0.16}, "H1": {"Vzz_1e21_V_per_m2": -0.012, "asymmetry": 0.89, "Vzz_axis": "at 17° to the line to its nearest atom, an H", "isotope": "2H", "quadrupole_coupling_size_MHz": 0.0008, "highest_NQR_line_MHz": 0.0008}, "H2": {"Vzz_1e21_V_per_m2": 2.89, "asymmetry": 0.0, "Vzz_axis": "towards a neighbouring H", "isotope": "2H", "quadrupole_coupling_size_MHz": 0.2, "highest_NQR_line_MHz": 0.15}}}, "ground_state": {"method": "r²SCAN+rVV10", "program": "dft", "energy_above_hull_meV_per_atom": 19, "magnetic_order": "none"}, "notes_on_the_results": {"notes": ["Where the asymmetry is near 1, Vzz's sign and axis say little."]}, "run_times": {"this_property": ["r²SCAN+rVV10 single point with electric field gradients (6 atoms, 288 k-points): 14 s on 4 vCPUs (Intel Xeon)."]}}